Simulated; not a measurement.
{"formula": "Pd2GaSb", "space_group": "P2_1/c", "property": "Bader charges", "method": {"name": "r²SCAN, with Bader's analysis of the density", "program": "our DFT code", "known_error": "In our tests on over 100 crystals, our DFT code's and VASP's mean charges of an element differed by 0.01 e in the median, and by about 0.3 e at most, in perchlorates, where our DFT code's match a calculation with all the electrons."}, "notes": ["Sites are numbered by element in the order of the structure's list, and are given only where an element's atoms differ by 0.05 e or more.", "A Bader charge is not an oxidation state: in a salt it's usually smaller, and in an alloy it also counts how the atoms share the space.", "Our own script averages the atoms' charges, and gives any maximum of the density on a bond between two like atoms of a non-metal or metalloid to those atoms.", "Electrons between the atoms, as in an electride, count as an atom's unless the density has a maximum there.", "The values leave out spin–orbit coupling."], "structure": {"cell": {"a": 7.2, "b": 6.573, "c": 6.05, "beta": 90.18}, "sites": [["Pd", "4e", 0.1028, 0.1919, 0.4972], ["Pd", "4e", 0.3488, 0.7028, 0.0085], ["Ga", "4e", 0.1173, 0.5638, 0.309], ["Sb", "4e", 0.3672, 0.0851, 0.1988]], "relaxed_in": "r²SCAN", "starting_structure": "a calculated one from the Alexandria database"}, "values": {"mean_charges_e": {"Pd": -0.46, "Ga": 0.53, "Sb": 0.39}, "charges_of_unlike_sites_e": {"Pd1": -0.51, "Pd2": -0.41}, "mean_basin_volumes_Å3": {"Pd": 18.3, "Ga": 13.9, "Sb": 21.1}}, "ground_state": {"method": "r²SCAN", "program": "our DFT code", "energy_above_hull_meV_per_atom": 33, "magnetic_order": "none"}, "run_times": {"this_property": ["Our DFT code, r²SCAN single point with Bader charges (16 atoms, 300 k-points): 26 s on 16 vCPUs (AMD EPYC)."]}}